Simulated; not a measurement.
{"formula": "Y5Mg4Al", "space_group": "P4/mmm", "property": "surface energy and work function", "of": {"face": "(0 0 1)", "terminations": ["Mg, with Y at 1.97 Å, Mg at 3.94 Å, Y at 5.90 Å, Mg at 7.84 Å, Y at 9.80 Å and Al at 11.54 Å beneath it as cut", "Y, with Mg at 1.94 Å, Y at 3.90 Å and Al at 5.64 Å beneath it as cut"]}, "method": {"name": "r²SCAN on a slab", "program": "dft", "known_error": "In our r²SCAN tests on four faces of Fe and Ni, work functions were 0.25 to 1.0 eV too low, and Fe's mean surface energy matched measurement; other magnets' are untested."}, "notes": ["The slab was started in the crystal's magnetic order, and no other was tried at the face.", "The surface stress is rough: in our test on one face of a metal, it went from 0.8 to 1.9 N/m with the mesh and the thickness.", "The cut breaks 28.6 Y–Mg (3.29 Å) bonds per nm², for the two new faces together.", "The slab's two sides differ, so its energy and stress are their means, and any pair of numbers is in the order of the terminations.", "The slab is bare and stoichiometric. A learned potential (PET-OMat) chose its cut and starting positions, from which r²SCAN relaxed it, with its middle held. A reconstruction may have been missed, and no other thickness was tried."], "caution": "The crystal's structure or ground state is in some doubt; see the notes after the results.", "values": {"mean_surface_energy_J_per_m2": 1.01, "work_function_eV": [3.46, 2.99], "mean_tensile_surface_stress_averaged_over_directions_N_per_m": 1.5, "outer_atoms_move_out_from_slab_middle_A": [{"Mg": 0.09}, {"Y": -0.1}]}, "structure": {"cell": {"a": 3.74, "c": 19.149}, "sites": [["Y", "1a", 0, 0, 0], ["Y", "2g", 0, 0, 0.2054], ["Y", "2g", 0, 0, 0.4089], ["Mg", "2h", 0.5, 0.5, 0.1029], ["Mg", "2h", 0.5, 0.5, 0.3065], ["Al", "1d", 0.5, 0.5, 0.5]], "relaxed_in": "r²SCAN", "starting_structure": "a calculated one from the Alexandria database", "slab": {"atoms": 10, "thickness_A": 19.1, "surface_cell": {"a": 3.74, "b": 3.74, "gamma": 90.0}}}, "ground_state": {"method": "r²SCAN", "program": "dft", "energy_above_hull_meV_per_atom": 9, "magnetic_order": "ferromagnetic", "kind_of_order_is_decided_in_this_method": false}, "notes_on_the_results": {"notes": ["Another cut of this face gives 1.05 J/m², as the mean of its two sides.", "The remaining notes are on the crystal's structure and ground state.", "The magnetic order is undecided, since the lowest states are too close to rank with confidence. DFT often gives a metal weak moments that the real one lacks, so this one's may not be real."]}, "run_times": {"this_property": ["The learned potential PET-OMat, first guess at the structure, which DFT may not use (10 atoms): 9 s on 4 vCPUs (Intel Xeon).", "The learned potential PET-OMat, screening and relaxations of candidate slabs, 3 runs (at most 96 atoms): from 33 s (1 face) to 2.6 min (15 faces) on 16 vCPUs, summing to 3.8 min.", "r²SCAN relaxation in a fixed cell, 4 runs (spin-polarised, cell with vacuum): from 15 s (10 atoms, 100 k-points, 4 steps) to 5.2 min (30 atoms, 20 k-points, 6 steps) on 16 vCPUs, summing to 9.6 min.", "r²SCAN single point, 7 runs (spin-polarised): from 15 s (10 atoms, 900 k-points) to 4.5 min (30 atoms, 45 k-points, cell with vacuum) on 16 vCPUs, summing to 9.6 min.", "Together these used 6.1 vCPU-hours.", "These runs were for 4 cuts of its faces together."]}}